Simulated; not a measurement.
{"formula": "Ho2ZnS4", "space_group": "Pnma", "property": "effective masses", "method": {"name": "r²SCAN without spin–orbit coupling or phonons, as the bare bands' conductivity masses, averaged over each edge's carriers at 300 K", "program": "Our DFT code and BoltzTraP2 26.3.1", "known_error": "We have no test with 4f electrons in the core, and in our tests against HSE06 with spin–orbit coupling, r²SCAN's mean masses were 8% off for the electrons of 12 semiconductors and 13% off for the holes of nine, which were mostly too light."}, "notes": ["A carrier's mass is the harmonic mean over directions.", "The distance to the next band is the least at one k-point, among the states within 0.1 eV of the edge.", "Real 4f levels, which are left out, can lie within the gap, and then take the place of a band edge.", "The remaining notes are on the crystal's structure and ground state.", "Ho is calculated as trivalent, with its 4f electrons held in the core, so their moment and levels are left out. Its PAW file is pslibrary's, regenerated with an added f projector that was set by agreement with VASP.", "The gap in r²SCAN is usually too narrow, but the 4f levels that are left out, above all Pr's and Tb's, can really lie inside a wide gap, and make the real one narrower still."], "caution": "The crystal's structure or ground state is in some doubt; see the notes after the results.", "values": {"electron_mass_mₑ": 0.66, "electron_masses_by_direction_mₑ": {"along b": 0.35, "along a": 0.81, "along c": 2.1}, "electron_density_of_states_mass_mₑ": 0.99, "effective_density_of_conduction_states_at_300_K_per_cm3": 2.5e+19, "conduction_bottom_at": "Γ", "distance_to_the_next_conduction_band_eV": 0.0, "hole_mass_mₑ": 0.83, "hole_masses_by_direction_mₑ": {"along a": 0.59, "along b": 1.0, "along c": 1.1}, "hole_density_of_states_mass_mₑ": 0.91, "effective_density_of_valence_states_at_300_K_per_cm3": 2.2e+19, "valence_top_at": "Γ", "distance_to_the_next_valence_band_eV": 0.0}, "structure": {"cell": {"a": 13.429, "b": 7.833, "c": 6.285}, "sites": [["Ho", "4a", 0, 0, 0], ["Ho", "4c", 0.2339, 0.25, 0.4948], ["Zn", "4c", 0.4082, 0.25, 0.9113], ["S", "4c", 0.0696, 0.25, 0.7427], ["S", "4c", 0.4098, 0.25, 0.2741], ["S", "8d", 0.1681, 0.5143, 0.2448]], "relaxed_in": "r²SCAN", "starting_structure": "a calculated one from the Materials Project"}, "ground_state": {"method": "r²SCAN", "program": "our DFT code", "energy_above_hull_meV_per_atom": 16, "magnetic_order_without_4f_moments": "none"}, "notes_on_the_results": {"notes": ["The remaining notes are on the crystal's structure and ground state.", "Learned potentials relaxed some other structures of this formula and put them higher, and DFT didn't calculate them, so one may still be lower."]}, "run_times": {"this_property": ["Our DFT code, r²SCAN single point with band energies, 6 runs (28 atoms, 18 k-points): from 15 s (bands at 24 k-points) to 67 s (bands at 320 k-points) on 16 vCPUs (AMD EPYC), summing to 4.8 min.", "BoltzTraP2, band interpolation and Boltzmann transport (28 atoms, 9 bands, 625 irreducible k-points): 9 s on 4 vCPUs (AMD EPYC).", "Together these used 78 vCPU-minutes."]}}